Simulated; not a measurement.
{"formula": "C14H12CuN6NiO2", "space_group": "C2/c", "property": "effective masses", "method": {"name": "r²SCAN+rVV10 without spin–orbit coupling or phonons, as the bare bands' conductivity masses, averaged over each edge's carriers at 300 K", "program": "The DFT code and BoltzTraP2 26.3.1"}, "notes": ["A carrier's mass is the harmonic mean over directions.", "The distance to the next band is the least at one k-point, among the states within 0.1 eV of the edge.", "A density-of-states mass is that of one band with both spins which would hold as many carriers.", "The moments are held in their order, which a real crystal may have lost at 300 K. Another order, even of nearly the same energy, can halve or double a heavy mass.", "Values are capped at 50 mₑ. A heavier mass is only rough, and the interpolation's noise can make it far too light.", "Coordinates of k are in the reciprocal axes of the conventional cell.", "The remaining notes are on the crystal's structure and ground state.", "r²SCAN binds monovalent Cu in oxides too weakly against divalent Cu and the metal, by about 0.1 eV for each Cu atom in our test against measurement. So it makes Cu₂O unstable against CuO and Cu, though the real one is stable.", "Without a U, the gap in r²SCAN+rVV10 of a compound with moments on an open d shell can be several times too narrow.", "r²SCAN+rVV10 can choose the wrong magnetic order, or give one to a crystal that really has none."], "caution": "Some of these results are doubtful; see the notes after them.", "values": {"electron_mass_mₑ": 30, "electron_masses_by_direction_mₑ": {"at 13° from the normal to the bc plane": 11, "along b": "over 50", "at 13° from c": "over 50"}, "electron_density_of_states_mass_mₑ": 11, "effective_density_of_conduction_states_at_300_K_per_cm3": 9.4e+20, "conduction_bottom_at": "Γ", "distance_to_the_next_conduction_band_of_its_spin_eV": 0.0, "distance_to_the_conduction_bottom_of_the_other_spin_eV": 0.64, "hole_mass_mₑ": 4.2, "hole_masses_by_direction_mₑ": {"along c": 1.4, "along b": "over 50", "normal to the bc plane": "over 50"}, "hole_density_of_states_mass_mₑ": 6.3, "effective_density_of_valence_states_at_300_K_per_cm3": 3.9e+20, "valence_top_at": "zone-boundary point k = (0, 1, 0)", "distance_to_the_next_valence_band_of_its_spin_eV": 0.07, "distance_to_the_valence_top_of_the_other_spin_eV": 0.0}, "structure": {"cell": {"a": 14.635, "b": 14.779, "c": 7.195, "beta": 109.42}, "sites": [["Cu", "4c", 0.25, 0.25, 0], ["Ni", "4e", 0, 0.5166, 0.25], ["C", "8f", 0.0239, 0.1261, 0.5244], ["C", "8f", 0.0352, 0.0331, 0.5598], ["C", "8f", 0.0897, 0.1856, 0.6468], ["C", "8f", 0.0891, 0.3949, 0.8588], ["C", "8f", 0.0918, 0.4294, 0.3581], ["C", "8f", 0.1167, 0.0055, 0.7148], ["C", "8f", 0.1781, 0.0692, 0.8325], ["O", "8f", 0.1928, 0.2036, 0.2656], ["N", "8f", 0.1453, 0.3379, 0.9222], ["N", "8f", 0.1516, 0.3753, 0.4242], ["N", "8f", 0.1645, 0.1585, 0.8027], ["H", "8f", 0.0366, 0.154, 0.0934], ["H", "8f", 0.0817, 0.2577, 0.6213], ["H", "8f", 0.1328, 0.0653, 0.2491], ["H", "8f", 0.177, 0.2611, 0.3141], ["H", "8f", 0.2395, 0.0483, 0.9565], ["H", "8f", 0.2461, 0.1781, 0.3744]], "relaxed_in": "r²SCAN+rVV10", "starting_structure": "a measured one from the Crystallography Open Database"}, "ground_state": {"method": "r²SCAN+rVV10", "program": "dft", "energy_above_hull_meV_per_atom": 246, "magnetic_order": "ferromagnetic", "kind_of_order_is_decided_in_this_method": false}, "notes_on_the_results": {"notes": ["Electrons, whose edge lies at Γ: 11.1 mₑ at 13° from the normal to the bc plane, 120 along b and 380 at 13° from c, with a harmonic mean of 29.6. Their density-of-states mass, that of one band with both spins which would hold as many carriers as all their valleys do, is 11.2 mₑ. At the edge's own wavevector, the next band of its spin lies 0.05 eV higher. Among the states within 0.1 eV of the edge, that vertical distance falls to zero. The other spin's edge lies about 0.64 eV higher.", "Holes, whose edge lies at the zone-boundary point k = (0, 1, 0): 1.41 mₑ along c, 280 along b and 320 normal to the bc plane, with a harmonic mean of 4.19. Their density-of-states mass, that of one band with both spins which would hold as many carriers as all their valleys do, is 6.27 mₑ. At the edge's own wavevector, the next band of its spin lies 0.50 eV lower. Among the states within 0.1 eV of the edge, that vertical distance falls to about 0.07 eV. The other spin's edge lies at about the same level.", "HSE06 puts the conduction bottom in the other spin, so the electrons' masses may differ from these.", "The gap of these bands, 1.53 eV, is well under HSE06's, 3.84, but HSE06 can overstate the gaps of such compounds, so either may be the nearer.", "The remaining notes are on the crystal's structure and ground state.", "Its volume ends 5% smaller than in the measured structure from which it began.", "The magnetic order is undecided, since the lowest states are too close to rank with confidence."], "on_the_method": {"known_error": "We have no test on magnets or on bands as narrow as its electrons' and holes', whose masses depend strongly on the functional, and whose real carriers often hop as small polarons."}}, "run_times": {"this_property": ["r²SCAN+rVV10 single point with band energies, 5 runs (72 atoms, 72 k-points, spin-polarised): from 53 s (bands at 24 k-points) to 3.6 min (bands at 180 k-points) on 16 vCPUs (AMD EPYC), summing to 12 min.", "BoltzTraP2, band interpolation and Boltzmann transport (72 atoms, 8 bands, 264 irreducible k-points): 2 s on 4 vCPUs (AMD EPYC).", "Together these used 3.3 vCPU-hours."]}}